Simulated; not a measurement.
{"formula": "BaY2ZnO5", "space_group": "Pnma", "property": "the electronic and static permittivities, Born charges and optical vibrations at Γ", "method": {"name": "the dielectric response, starting from the crystal as relaxed in LDA", "program": "our DFT code", "run_in": "LDA", "as_run": ["Our DFT code calculated the response to a field and the vibrations at Γ by perturbation theory in LDA, for the relaxed crystal. The k-mesh may be coarse for the vibrations. It wasn't refined further, since a small error in their forces would change the static permittivity by under 4%."], "by_quantity": ["birefringence: LDA, of the electrons alone, at long wavelengths; in size", "refractive index: LDA, of the electrons alone, at long wavelengths"], "in_general": "Perturbation theory gives the electronic permittivity and, except in most magnets, the Born charges. Where it can't take the ground state's functional, another stands in. Harmonic vibrations give the ions' part. Against measurements, r²SCAN's electronic permittivity was typically 5% off (HSE06's 2%), at worst 31% high or 66% low, and the top frequency 3%. Across 120 crystals, r²SCAN's static permittivity was typically 4% off below 20, and 21% above. Our DFT code gives the electrons' response and force constants. A repeat uses VASP. Our own scripts take slopes where runs give only forces or Berry phases, impose symmetry and sum rules, find the modes, and apply Gonze and Lee's formulas."}, "notes": ["Our DFT code calculated the response to a field and the vibrations at Γ by perturbation theory in LDA, for the relaxed crystal. The k-mesh may be coarse for the vibrations. It wasn't refined further, since a small error in their forces would change the static permittivity by under 4%."], "values": {"electronic_permittivity": 4.61, "static_permittivity": 19.3, "refractive_index": 2.146, "birefringence": 0.024, "lowest_optical_vibration_at_Γ_in_cm⁻¹": 62, "highest_vibration_at_Γ_without_the_longitudinal_shift_in_cm⁻¹": 615, "highest_vibration_at_Γ_with_the_longitudinal_shift_in_cm⁻¹": 616}, "structure": {"cell": {"a": 12.126, "b": 5.616, "c": 6.949}, "sites": [["Ba", "4c", 0.0999, 0.25, 0.0771], ["Y", "4c", 0.2076, 0.25, 0.6207], ["Y", "4c", 0.4253, 0.25, 0.9004], ["Zn", "4c", 0.3493, 0.25, 0.3093], ["O", "4c", 0.3998, 0.25, 0.5746], ["O", "8d", 0.0649, 0.5029, 0.6674], ["O", "8d", 0.2244, 0.4984, 0.3585]], "relaxed_in": "LDA", "starting_structure": "a measured one from the Crystallography Open Database"}, "notes_on_the_results": {"notes": ["Electronic permittivity ε∞, with the ions held: 4.66 along a, 4.60 along b and 4.56 along c, with a mean of 4.61. Well below the gap and above the vibrations, the mean gives a refractive index of 2.146, and the birefringence is 0.024.", "Born charges in e, as means over directions, with their range over an element's sites: Ba +2.81, Y +3.71 to +3.81, Zn +2.04, O −2.51 to −2.43.", "Static permittivity, with the ions free and the cell held: 18.4 along a, 21.1 along b and 18.4 along c, with a mean of 19.3. Of the 14.7 that the ions add to the mean, 2.07 comes from the vibration at 319 cm⁻¹ (kinetic energy 64% O and 35% Y), 1.58 from that at 99 cm⁻¹ (47% O and 41% Ba) and 1.49 from that at 225 cm⁻¹ (91% O). The lowest vibration that adds 0.1 or more is at 78 cm⁻¹ (85% Ba and 12% Y), and adds 0.16. The polar vibrations' mean frequency, weighted by what each adds and taken over inverse squares, is 160 cm⁻¹.", "Optical vibrations at Γ, without the longitudinal shift, run from 62 to 615 cm⁻¹, and number 105. The lowest one's kinetic energy is 33% Y, 30% Ba, 25% O and 12% Zn, and the highest one's 99% O. With the field that a long polar wave brings, the highest frequency in any direction is 616 cm⁻¹, and that vibration's kinetic energy is 91% O."]}, "run_times": {"this_calculation": ["Our DFT code, LDA DFPT Γ-point phonons, permittivity and Born charges with their ground state (36 atoms, 24 k-points, further k-points of its own for the field's response): 2.0 min on 16 vCPUs (Intel Xeon)."]}}